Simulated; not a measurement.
{"conductor": "Ni (fcc)", "space_group": "Fm-3m (225)", "shape": "a free-standing wire along [100]", "atoms_in_the_bare_cut's_repeat": "Ni6", "nominal_diameter_nm_at_PBEsol's_lattice": 0.48, "series": ["The wires of Ni (fcc) along [100]"], "about": "The ballistic conductance counts the channels that are open along the current, with the atoms at rest. It's the most that this perfect periodic structure could pass, with ideal contacts, and isn't a resistivity: a real line conducts far less once it's longer than a mean free path, and roughness can scatter its surface's states most.", "method": "Plane-wave PAW DFT in VASP, in PBEsol, r²SCAN and RPBE, at 450 eV, with the datasets Ni, about 11 Å of vacuum and no dipole correction. The structure is PBEsol's, and in r²SCAN and RPBE it's scaled evenly to that method's own bulk volume, without being relaxed again. The self-consistent run, which gives the work function, has a Gaussian smearing of 0.06 eV, and k-points that span 60 Å or more. In its fixed potential we took the bands and their slopes at 76 k-points in PBEsol, on a mesh that is 4 times as fine near the Fermi level. Our own script then continued each level linearly across its cell of that mesh, found the chemical potential at 300 K, and averaged the number of open channels over the electrons' energies. The bulk's values are calculated likewise, along the same direction. The nominal diameter and cross-section are those of a cylinder that holds the conductor's atoms at the bulk's mean volume for an atom. The excess energy is at 0 K, over as much of the bulk crystal as its atoms make. 1 fΩ m² is 10⁻¹⁵ Ω m², and one quantum is 77.5 µS.", "structure_found_by": "Of the round cuts of about this diameter through the crystal, we took the one that breaks the fewest bonds for its girth, by a count of bonds and not by DFT. It keeps PBEsol's bulk lattice along its axis, in the shortest repeat. PBEsol relaxed all its atoms, both as cut and from a shaken start with no symmetry. The shaken one ended no lower, to within 4 meV, so PBEsol then relaxed the other. Longer repeats and other packings weren't searched, so it needn't be the lowest form, and a real wire might reconstruct or break up. PBEsol's relaxation has 0.1 eV of smearing, and k-points that span 80 Å or more. With those it also tried a start with parallel moments and one with mixed signs. As in the bulk, it was relaxed with moments, and the lowest state was kept. The other methods start from its moments. Each method's final run also started from larger moments, whose state is taken, with no further relaxation, if it's over 3 meV lower. PBEsol was also searched again with its final run's settings, from parallel and mixed moments, and the lowest settled state is taken if it's over 3 meV lower, in that method alone and with no further relaxation. Another magnetic order may be lower still.", "tests": "Our sums gave free electrons' exact conductance within 1% in one, two and three dimensions, but they can miscount at a node or a small gap, usually upwards, unless the mesh there is very fine. Several metals' bulk conductances are within about 1% of those that a second code, our DFT code, gave by another method, and CoSi's and CuAl2's within 3%. A finer mesh moved most tested bulks' by at most about 1%. In six wires, of Cu, Ru, Mo, NiAl, CoSi and NbAs, a cutoff of 600 eV, 5 Å more vacuum or denser k-points in the self-consistent run moved r²SCAN's conductance by at most 1.3%, its excess energy by 0.2% and its work function by 0.09 eV (2%). Two other settings matter more. ", "lab_check": "The conductance hasn't been checked against measurements. The work functions missed our check, on 24 clean faces of ten elements, in films of 1.5 nm or more, against Derry, Kern and Worth's recommended values (as arXiv:1902.07811 quotes them). On average r²SCAN's were 0.28 eV (5.9%) off, PBEsol's 0.20 eV (4.2%) and RPBE's 0.41 eV (8.7%), mostly too low, where our mark was 5%. Their changes between faces were 38 to 43% off, against a mark of 35%, though about 89% had the right sign.", "results": {"PBEsol": {"ballistic_conductance_along": {"[100]": {"in_quanta_of_2e2_over_h": 3.02, "per_area_of_the_cross_section_per_fOhm_m2": 1.3, "the_bulk's_per_fOhm_m2": 1.94, "over_the_bulk's": 0.67, "quanta_with_the_chemical_potential_shifted_by_eV": {"-0.2": 3.94, "-0.1": 3.15, "+0.1": 4.23, "+0.2": 4.26}, "percent_in_the_up_spin": 50, "conductivity_over_the_bulk's_if_all_states_had_one_lifetime": 0.897}}, "density_of_states_at_the_chemical_potential_per_eV_and_atom_of_the_conductor": 1.73, "the_bulk's_density_of_states": 1.67, "work_function_eV": 4.45, "excess_energy_eV_per_atom": 1.617, "excess_energy_per_nominal_surface_J_m2": 2.99, "moments_in_the_atoms'_spheres_muB": {"least": 0.78, "most": 0.8, "sum": 4.76}}, "r²SCAN": {"lengths_scaled_by": 1.0049, "ballistic_conductance_along": {"[100]": {"in_quanta_of_2e2_over_h": 3.0, "per_area_of_the_cross_section_per_fOhm_m2": 1.28, "the_bulk's_per_fOhm_m2": 1.68, "over_the_bulk's": 0.762, "quanta_with_the_chemical_potential_shifted_by_eV": {"-0.2": 3.43, "-0.1": 3.08, "+0.1": 2.97, "+0.2": 3.0}, "percent_in_the_up_spin": 50, "conductivity_over_the_bulk's_if_all_states_had_one_lifetime": 1.2}}, "density_of_states_at_the_chemical_potential_per_eV_and_atom_of_the_conductor": 0.363, "the_bulk's_density_of_states": 1.2, "work_function_eV": 4.2, "excess_energy_eV_per_atom": 1.522, "excess_energy_per_nominal_surface_J_m2": 2.79, "moments_in_the_atoms'_spheres_muB": {"least": 0.81, "most": 0.91, "sum": 5.26}}, "RPBE": {"lengths_scaled_by": 1.026, "ballistic_conductance_along": {"[100]": {"in_quanta_of_2e2_over_h": 2.89, "per_area_of_the_cross_section_per_fOhm_m2": 1.18, "the_bulk's_per_fOhm_m2": 1.76, "over_the_bulk's": 0.671, "quanta_with_the_chemical_potential_shifted_by_eV": {"-0.2": 3.32, "-0.1": 3.0, "+0.1": 3.35, "+0.2": 3.94}, "percent_in_the_up_spin": 52, "conductivity_over_the_bulk's_if_all_states_had_one_lifetime": 0.956}}, "density_of_states_at_the_chemical_potential_per_eV_and_atom_of_the_conductor": 1.22, "the_bulk's_density_of_states": 1.73, "work_function_eV": 4.15, "excess_energy_eV_per_atom": 1.249, "excess_energy_per_nominal_surface_J_m2": 2.19, "moments_in_the_atoms'_spheres_muB": {"least": 0.8, "most": 0.82, "sum": 4.88}}}, "agreement_on_the_conductance_per_area": {"[100]": {"range_across_methods_as_percent_of_their_mean": 9, "it_is": "below the bulk's in every method"}}, "inside_the_wire": {"about": "In PBEsol. The shares of the conductance along [100] weigh each state by its projections on the atoms' spheres, which favour d orbitals.", "a_bond_joins_atoms_of_the_ideal_cut_within_A": 2.94, "percent_of_the_bulk's_bonds_lost": 50, "mean_change_in_a_bond's_length_percent": -4.0, "widest_distance_across_between_nuclei_A": 3.5, "percent_of_atoms_that_lost_a_bond": 100, "percent_of_the_conductance_on_those": 100}, "structure_in_PBEsol": {"repeat_A": [[3.4617, 0.0, 0.0]], "currents'_directions": {"[100]": [1.0, 0.0, 0.0]}, "atoms_A": [["Ni", 0.0, 3.103, 5.83], ["Ni", 1.731, 4.347, 7.074], ["Ni", 1.731, 4.237, 4.772], ["Ni", 1.731, 2.046, 6.964], ["Ni", 0.0, 5.404, 5.94], ["Ni", 0.0, 3.213, 8.132]], "their_moments_muB": [0.79, 0.79, 0.82, 0.82, 0.82, 0.82]}, "run_times": ["PBEsol relaxation of a bulk crystal, in VASP, 2 runs (1 atoms): 11 to 24 s each on 16 vCPUs (AMD EPYC, Intel Xeon).", "PBEsol bands of a bulk crystal, in VASP (1 atoms): 44 s on 16 vCPUs (AMD EPYC).", "r²SCAN relaxation of a bulk crystal, in VASP, 2 runs (1 atoms): 54 to 55 s each on 16 vCPUs (AMD EPYC, Intel Xeon).", "r²SCAN bands of a bulk crystal, in VASP (1 atoms): 229 s on 16 vCPUs (AMD EPYC).", "RPBE relaxation of a bulk crystal, in VASP, 2 runs (1 atoms): 16 to 18 s each on 16 vCPUs (AMD EPYC, Intel Xeon).", "RPBE bands of a bulk crystal, in VASP (1 atoms): 101 s on 16 vCPUs (AMD EPYC).", "PBEsol relaxation of a wire, in VASP, 3 runs (6 atoms): 70 to 320 s each on 16 vCPUs (AMD EPYC).", "PBEsol single point of a wire, in VASP, 5 runs (6 atoms): 52 to 257 s each on 16 vCPUs (AMD EPYC, Intel Xeon).", "PBEsol bands of a wire, in VASP (6 atoms): 346 s on 16 vCPUs (Intel Xeon).", "PBEsol single point of a bulk crystal, in VASP (1 atoms): 55 s on 16 vCPUs (Intel Xeon).", "r²SCAN bands of a wire, in VASP (6 atoms): 666 s on 16 vCPUs (AMD EPYC).", "r²SCAN single point of a wire, in VASP (6 atoms): 253 s on 16 vCPUs (AMD EPYC).", "r²SCAN single point of a bulk crystal, in VASP (1 atoms): 85 s on 16 vCPUs (AMD EPYC).", "RPBE bands of a wire, in VASP (6 atoms): 282 s on 16 vCPUs (AMD EPYC).", "RPBE single point of a wire, in VASP (6 atoms): 84 s on 16 vCPUs (AMD EPYC).", "RPBE single point of a bulk crystal, in VASP (1 atoms): 46 s on 16 vCPUs (Intel Xeon)."]}